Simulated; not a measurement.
{"formula": "CsRbAgP", "space_group": "P2_1/m", "property": "relaxed structure and formation energy", "method": {"name": "r²SCAN+rVV10", "program": "dft"}, "notes": ["A learned potential took the relaxation's first steps, and DFT finished it. No distortion of lower symmetry was looked for, except any that an order of spins or orbitals brings, so the crystal may be unstable against one.", "The hull is built from a list of measured and predicted phases of these elements, in the same method. Most of those were relaxed by a learned potential and then loosely by DFT, which in a few left the potential's cell as it was.", "In our tests the cohesive energies of 22 transition metals missed by 0.4 eV per atom on average, and a compound carries its elements' errors in proportion.", "The formation energy is relative to bcc Cs, bcc Rb, fcc Ag and black P (measured enthalpies usually start from red P or else from white P, which lies higher).", "Our list of phases has no other structure of this formula, so none was compared.", "The gap in r²SCAN+rVV10 is typically 20 to 30% too narrow, by our tests."], "values": {"formation_energy_eV_per_atom": -0.423, "energy_above_hull_meV_per_atom": 2, "cohesive_energy_eV_per_atom": 2.5, "band_gap_eV": 1.23, "gap_is_direct": false, "least_direct_gap_eV": 1.26, "density_g_per_cm3": 4.62, "volume_Å3_per_atom": 32.09, "magnetic_order": "none", "dimensions_of_bonding": 3, "is_polar": false, "nearest_neighbours_Å": {"Ag–P": 2.44, "Rb–P": 3.49, "Cs–Rb": 3.6}, "neighbours": {"Cs": "5 Rb at 3.60 to 4.47 Å, 4 P (1 at 3.68, 1 at 3.70 and 2 at 3.80 Å), 4 Ag (2 at 3.70 and 2 at 3.82 Å) and 2 Cs at 3.90 Å", "Rb": "4 P (1 at 3.49, 2 at 3.57 and 1 at 3.61 Å), 5 Cs at 3.60 to 4.47 Å, 4 Ag (2 at 3.69 and 2 at 4.16 Å) and 2 Rb at 3.93 Å", "Ag": "2 P at 2.44 Å (180° apart), 2 Ag at 3.06 Å, 2 Rb at 3.69 Å and 4 Cs (2 at 3.70 and 2 at 3.82 Å)", "P": "2 Ag at 2.44 Å (78° apart), 4 Rb (1 at 3.49, 2 at 3.57 and 1 at 3.61 Å) and 4 Cs (1 at 3.68, 1 at 3.70 and 2 at 3.80 Å)"}, "lowest_mixture_of_other_formulas": [{"formula": "Cs2AgP", "space_group": "Cmcm", "share_of_atoms": 0.5, "formation_energy_eV_per_atom": -0.44, "structure_is_by_analogy": true}, {"formula": "Rb2AgP", "space_group": "Cmcm", "share_of_atoms": 0.5, "formation_energy_eV_per_atom": -0.411, "structure_is_by_analogy": true}], "energy_above_that_mixture_meV_per_atom": 2}, "structure": {"cell": {"a": 6.428, "b": 6.127, "c": 6.807, "beta": 106.77}, "sites": [["Cs", "2e", 0.4546, 0.25, 0.8158], ["Rb", "2e", 0.8047, 0.25, 0.4867], ["Ag", "2a", 0, 0, 0], ["P", "2e", 0.2232, 0.25, 0.2542]], "relaxed_in": "r²SCAN+rVV10", "before_relaxation": {"source": "a calculated one from the Open Quantum Materials Database", "space_group": "P2_1/m", "cell": {"a": 6.645, "b": 6.317, "c": 6.721, "beta": 106.33}, "sites": [["Cs", "2e", 0.4647, 0.25, 0.8113], ["Rb", "2e", 0.8116, 0.25, 0.4715], ["Ag", "2a", 0, 0, 0], ["P", "2e", 0.2272, 0.25, 0.2468]]}}, "notes_on_the_results": {"notes": ["No moments survive from a start with parallel spins.", "The band gap is indirect, from Γ to the zone-boundary point k = (0, 0, 0.5). The least direct gap lies at Γ. Here k is in the reciprocal axes of the conventional cell."], "on_the_method": {"known_error": "On compounds with a large volume per atom in our tests, it missed measured formation enthalpies by 0.06 eV per atom and volumes by 1.7% on average. Its competing phases and elements may have used any of our builds. Put on one zero, their energies agreed within 0.13 meV per atom in nine of ten, but about one magnetic run in fifty ended in another state."}}, "run_times": {"relaxation_and_ground_state": ["The learned potential PET-MAD, first guess at the structure, which DFT may not use (8 atoms): 9 s on 4 vCPUs (AMD EPYC).", "r²SCAN+rVV10 single point, 2 runs (8 atoms): 13 s (36 k-points, spin-polarised) and 15 s (150 k-points) on 4 vCPUs (AMD EPYC).", "r²SCAN+rVV10 relaxation (8 atoms, 36 k-points, 5 steps): 15 s on 4 vCPUs (Intel Xeon).", "r²SCAN+rVV10 single point with band energies (8 atoms, 36 k-points, bands at 88 k-points): 12 s on 16 vCPUs (AMD EPYC).", "r²SCAN+rVV10 single point with band energies (8 atoms, 36 k-points, bands at 10 k-points): 9 s on 4 vCPUs (AMD EPYC).", "Together these used 7.3 vCPU-minutes."]}}